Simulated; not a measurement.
{"formula": "MnSO3", "space_group": "P2_1/c", "property": "magnetic ground state among collinear orders", "method": {"name": "r²SCAN+U (U = 1.7 eV on Mn)", "program": "dft", "known_error": "On oxides and halides with a U in our tests, it told rightly whether a magnet has a net moment or is an antiferromagnet in 158 of 184, missed measured ordered moments by 0.3 μB on average, and gave an order to 10 of 11 that really have none. Its competing phases and elements may have used one too. Put on one zero, their energies agreed within 0.13 meV per atom in nine of ten, but about one magnetic run in fifty ended in another state."}, "notes": ["The moments are spins alone, and a site's is that within a sphere whose radius is about 0.4 of its atom's shortest bond.", "A label such as Mn1 counts that element's sites, in the structure's order.", "In our tests on oxides of divalent Mn or Ni, the gap in r²SCAN with a U was mostly too narrow, by up to 1.8 eV."], "caution": "Some of these results are doubtful; see the notes after them.", "structure": {"cell": {"a": 5.439, "b": 12.251, "c": 8.271, "beta": 100.74}, "sites": [["Mn", "4e", 0.1136, 0.2452, 0.1551], ["Mn", "4e", 0.3308, 0.5784, 0.1167], ["S", "4e", 0.0833, 0.5206, 0.7435], ["S", "4e", 0.4821, 0.6752, 0.5121], ["O", "4e", 0.0276, 0.5955, 0.2602], ["O", "4e", 0.0948, 0.079, 0.6578], ["O", "4e", 0.2683, 0.7396, -0.002], ["O", "4e", 0.2777, 0.2413, 0.9213], ["O", "4e", 0.3308, 0.5166, 0.8686], ["O", "4e", 0.4732, 0.1588, 0.1653]], "relaxed_in": "r²SCAN+U (U = 1.7 eV on Mn)", "starting_structure": "a measured one from the Crystallography Open Database"}, "values": {"magnetic_order": "antiferromagnetic", "kind_of_order_is_decided_in_this_method": true, "net_moment_μB_per_formula_unit": 0.0, "site_moments_μB": {"Mn1": [4.26, -4.26], "Mn2": [4.26, -4.26]}, "list_of_orders": [{"order": "the ground state's order (spins opposed in none of the Mn2–Mn2 pairs at 3.48 Å, none of the Mn1–Mn2 pairs at 3.84 Å, all at 3.91 Å, all of the Mn1–Mn1 pairs at 4.14 Å and all of the Mn1–Mn2 pairs at 4.28 Å)", "energy_meV_per_magnetic_atom": -9.0}, {"order": "spins opposed in all of the Mn2–Mn2 pairs at 3.48 Å, all of the Mn1–Mn2 pairs at 3.84 Å, all at 3.91 Å, all of the Mn1–Mn1 pairs at 4.14 Å and all of the Mn1–Mn2 pairs at 4.28 Å", "energy_meV_per_magnetic_atom": -7.5}, {"order": "spins opposed in all of the Mn2–Mn2 pairs at 3.48 Å, none of the Mn1–Mn2 pairs at 3.84 Å, all at 3.91 Å, all of the Mn1–Mn1 pairs at 4.14 Å and none of the Mn1–Mn2 pairs at 4.28 Å", "energy_meV_per_magnetic_atom": -7.1}, {"order": "parallel spins", "energy_meV_per_magnetic_atom": 0}]}, "ground_state": {"method": "r²SCAN+U", "program": "dft", "energy_above_hull_meV_per_atom": 93}, "notes_on_the_results": {"notes": ["By their coarse meshes of k-points, the list's energies can be several meV off.", "Spins are parallel out to 3.84 Å, and opposed in all of the Mn1–Mn2 pairs at 3.91 Å and in all of the Mn1–Mn1 pairs at 4.14 Å. The pairs that O bridges at over 140° are Mn–O–Mn at 4.28 Å (141°), all opposed.", "This is the lowest state found from 53 collinear starts. The list's distances and energies, per Mn, are from rougher runs with fewer k-points, on the structure relaxed from parallel spins. With the full k-points, and relaxed only where that promised a gain, this state lies 9.0 meV per Mn below parallel spins. Relaxing this order promised next to no gain, so its structure is the one to which the parallel start relaxed. The list leaves out further states, from −7.1 up."]}}